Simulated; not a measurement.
{"formula": "BaGaAlO4", "space_group": "C2", "property": "large polarons", "method": {"name": "r²SCAN, by Fröhlich's model and Feynman's solution of it, from the band masses, the Born charges and the vibrations at Γ", "program": "dft", "known_error": "In our tests on six simple semiconductors and halides, the electrons' coupling lay within 20% of the value that follows from measurements in five (listed by Devreese, arXiv:cond-mat/0004497) and was half of it in CuCl (whose measured phonon we took from memory), and holes, edges of d or f bands and compounds of Pb, Bi or Po weren't tested."}, "notes": ["Masses are in electron masses, at the polar phonons' energy from each band edge, and α is the Fröhlich coupling. The model leaves out short-range forces, which can trap a carrier whatever its α.", "Here k is in the reciprocal vectors of the cell that is given.", "The remaining notes are on the crystal's structure and ground state.", "The gap in r²SCAN is typically 20 to 30% too narrow, by our tests."], "caution": "The crystal's structure or ground state is in some doubt; see the notes after the results.", "structure": {"cell": {"a": 9.174, "b": 5.258, "c": 8.92, "beta": 91.87}, "sites": [["Ba", "4c", 0.008, 0, 0.2401], ["Ga", "4c", 0.1655, 0.4706, 0.5552], ["Al", "4c", 0.1669, 0.5218, 0.9451], ["O", "2a", 0, 0.6474, 0], ["O", "2b", 0, 0.2889, 0.5], ["O", "4c", 0.1657, 0.5812, 0.7508], ["O", "4c", 0.1794, 0.7488, 0.4356], ["O", "4c", 0.1829, 0.1938, 0.9804]], "relaxed_in": "r²SCAN", "starting_structure": "a calculated one from the Materials Project"}, "values": {"electron_frohlich_coupling": 2.99, "electron_polaron_binding_meV": 135, "electron_polaron_mass_m_e": 0.82, "hole_frohlich_coupling": 7.48, "hole_polaron_binding_meV": null, "hole_polaron_mass_m_e": null, "mean_longitudinal_polar_phonon_meV": 43}, "ground_state": {"method": "r²SCAN", "program": "dft", "energy_above_hull_meV_per_atom": 14, "magnetic_order": "none"}, "notes_on_the_results": {"notes": ["ε∞ is 3.03 and ε₀ is 11.3, and 1/ε∞ − 1/ε₀, as a mean over directions, is 0.239. The longitudinal polar modes that screen most lie between 14 and 110 meV. One mean stands for them only roughly.", "Electrons, at Γ: the conductivity mass is 0.43, and α uses ⟨√m⟩² = 0.43. Summed over the polar modes, α is 2.99, and with a mean phonon of 43 meV the length √(ħ/2mω) is 14.4 Å. The polaron is bound by 135 meV, and its mass is 0.82.", "Holes, at Γ: the conductivity mass is 2.7, and α uses ⟨√m⟩² = 2.8. Summed over the polar modes, α is 7.48, and with a mean phonon of 44 meV the length √(ħ/2mω) is 5.6 Å. The polaron is bound by 387 meV, and its mass is 91. With the band's anisotropy, the coupling adds to the polaron's mass, to first order, as α = 9.87 would in a round band. By direction and band, the masses run from about 0.94 to 8.5 or more, so one mass stands for them only roughly. The polaron's binding and mass count as no value, since so strongly coupled a carrier may well trap itself and hop, which a large polaron's model doesn't describe. Another valley at the zone-boundary point k = (1, 0, −0.5), 0.11 eV further from the gap, is left out.", "Each band within 0.12 eV of an edge is calculated out to 0.4 Å⁻¹ from it, and interpolated smoothly between the calculated directions. The conductivity mass is from the carriers' mean squared speed in those bands, by Boltzmann's weights. Their kT is set to two fifths of the phonons' energy, so that a parabolic band's current would be carried at that energy.", "For the coupling and the range of masses, a band is taken as a parabola in each direction, which understates α and the polaron's mass where it flattens further out. Where it doesn't reach the phonons' energy, the parabola is fitted where it comes nearest to that, and is rough. In the coupling, a split-off band counts by its Boltzmann factor at 300 K, or is left out if it's over 0.04 eV away and flat in some direction. A polaron's mass is the conductivity mass times the factor that Feynman's whole solution gives for the ellipsoid that best fits its band.", "The remaining notes are on the crystal's structure and ground state.", "The crystal's relaxation moved far from the starting structure."]}, "run_times": {"this_property": ["r²SCAN DFPT Γ-point phonons, permittivity and Born charges with their ground state (14 atoms, 50 k-points, further k-points of its own for the field's response): 39 s on 16 vCPUs (Intel Xeon).", "r²SCAN single point with band energies (14 atoms, 50 k-points, bands at 105 k-points): 17 s on 16 vCPUs (Intel Xeon).", "r²SCAN single point with band energies, 3 runs (14 atoms, 50 k-points): from 7 s (bands at 20 k-points) to 9 s (bands at 31 k-points) on 4 vCPUs (AMD EPYC), summing to 24 s.", "r²SCAN single point with band energies, 5 runs (14 atoms, 50 k-points, bands at 15 k-points): 10 to 42 s each on 4 vCPUs (Intel Xeon), summing to 2.2 min.", "Together these used 25 vCPU-minutes."]}}